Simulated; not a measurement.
{"formula": "VNi14Al", "space_group": "P4/mmm", "property": "plasma frequency and Fermi velocity", "method": {"name": "r²SCAN", "program": "The DFT code and BoltzTraP2 26.3.1", "known_error": "In our tests on 28 metals, its plasma frequencies missed the measured ones by 13% in the median and were mostly too high, most of all in the magnets Fe and FeSn, at 1.7 and 2.6 times the measured."}, "notes": ["BoltzTraP2 interpolated the bands from 1869 irreducible k-points. The sums over the Fermi surface are at 300 K, without spin–orbit coupling. The plasma frequency is Drude's, unscreened. All electrons are taken to have one mean free path λ, which isn't calculated. Correlations that make electrons heavier are left out.", "These are the figures of the magnetic order that is given, and can change much with that order.", "The remaining notes are on the crystal's structure and ground state.", "r²SCAN can give a metal moments that are too large, or that the real one lacks, and can choose the wrong order."], "values": {"plasma_frequency_eV": 3.22, "rms_fermi_velocity_1e5_m_per_s": 1.98, "resistivity_times_mean_free_path_1e-16_ohm_m2": 13.1, "lowest_plasma_frequency_eV": 2.71, "highest_plasma_frequency_eV": 3.44, "resistivity_times_mean_free_path_along_best_axis_1e-16_ohm_m2": 12.3, "resistivity_times_mean_free_path_along_worst_axis_1e-16_ohm_m2": 15.2, "spin_polarisation_of_current_percent": 37}, "structure": {"cell": {"a": 4.953, "c": 6.997}, "sites": [["V", "1a", 0, 0, 0], ["Ni", "1b", 0, 0, 0.5], ["Ni", "1d", 0.5, 0.5, 0.5], ["Ni", "2e", 0, 0.5, 0.5], ["Ni", "2f", 0, 0.5, 0], ["Ni", "8r", 0.2489, 0.2489, 0.2523], ["Al", "1c", 0.5, 0.5, 0]], "relaxed_in": "r²SCAN", "starting_structure": "a calculated one from the Alexandria database"}, "ground_state": {"method": "r²SCAN", "program": "dft", "energy_above_hull_meV_per_atom": 34, "magnetic_order": "ferrimagnetic"}, "notes_on_the_results": {"notes": ["The plasma frequency is 3.44 eV in the ab plane and 2.71 along c, with a root mean square of 3.22.", "The resistivity times λ is 12.3 × 10⁻¹⁶ Ω m² in the ab plane and 15.2 along c, with a harmonic mean of 13.1.", "The mean plasma frequency is 2.66 eV for the majority spin and 1.80 eV for the minority spin, which add in squares. In these sums the two spins have 0.12 and 0.96 states per eV and atom, with root-mean-square velocities of 4.87 and 1.18 × 10⁵ m/s. With one relaxation time, the current's spin polarisation is 37%, in favour of the majority spin."]}, "run_times": {"this_property": ["r²SCAN single point with band energies, 21 runs (16 atoms, 1,200 k-points, spin-polarised): from 30 s (bands at 160 k-points) to 2.6 min (bands at 267 k-points) on 16 vCPUs, summing to 28 min.", "BoltzTraP2, band interpolation and Boltzmann transport, 5 runs (16 atoms): from 4 s (24 bands, 60 irreducible k-points) to 37 s (25 bands, 1,869 irreducible k-points) on 4 vCPUs (AMD EPYC), summing to 60 s.", "Together these used 7.6 vCPU-hours."]}}